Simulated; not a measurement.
{"formula": "Ta2NiRu5B2", "space_group": "P4/mbm", "property": "Bader charges", "method": {"name": "r²SCAN, with Bader's analysis of the density", "program": "our DFT code", "known_error": "In our tests on over 100 crystals, our DFT code's and VASP's mean charges of an element differed by 0.01 e in the median, and by about 0.3 e at most, in perchlorates, where our DFT code's match a calculation with all the electrons."}, "notes": ["A Bader charge is not an oxidation state: in a salt it's usually smaller, and in an alloy it also counts how the atoms share the space.", "Our own script averages the atoms' charges, and gives any maximum of the density on a bond between two like atoms of a non-metal or metalloid to those atoms.", "Electrons between the atoms, as in an electride, count as an atom's unless the density has a maximum there.", "The values leave out spin–orbit coupling.", "The remaining notes are on the crystal's structure and ground state.", "r²SCAN can give a metal moments that are too large, or that the real one lacks, and can choose the wrong order."], "structure": {"cell": {"a": 9.147, "c": 2.99}, "sites": [["Ta", "4g", 0.1771, 0.6771, 0], ["Ni", "2a", 0, 0, 0], ["Ru", "2c", 0, 0.5, 0.5], ["Ru", "8j", 0.0727, 0.2123, 0.5], ["B", "4g", 0.3744, 0.8744, 0]], "relaxed_in": "r²SCAN", "starting_structure": "a calculated one from the Alexandria database"}, "values": {"mean_charges_e": {"Ta": 1.49, "Ni": 0.0, "Ru": -0.47, "B": -0.31}, "mean_basin_volumes_Å3": {"Ta": 12.6, "Ni": 10.8, "Ru": 15.0, "B": 7.1}}, "ground_state": {"method": "r²SCAN", "program": "our DFT code", "energy_above_hull_meV_per_atom": 21, "magnetic_order": "antiferromagnetic"}, "run_times": {"this_property": ["Our DFT code, r²SCAN single point with Bader charges (40 atoms, 180 k-points, spin-polarised): 8.5 min on 16 vCPUs (Intel Xeon)."]}}